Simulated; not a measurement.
{"formula": "Cs4Zn3F10", "space_group": "Cmce", "property": "infrared spectrum", "method": {"name": "r²SCAN, from the harmonic vibrations at Γ and the Born charges", "program": "dft", "known_error": "In our tests of r²SCAN on 200 measured infrared and Raman lines of 41 crystals, half of the frequencies were within 1.6% and nine in ten within 7%, soft ones worst, but no intensity was compared with a measurement."}, "notes": ["By symmetry, the optical modes are 14Ag + 10B1g + 9B2g + 15B3g, seen in Raman spectra alone; 16B1u + 15B2u + 10B3u, seen in infrared spectra alone; and 10Au, seen in neither.", "Only a few kinds of bond are examined in naming a mode's motion, so it may also stretch others.", "The lines are at their harmonic, transverse frequencies. Stability away from Γ wasn't calculated. Intensities are areas, averaged over directions and for a mole of the formula as it's written. A relative one has the largest as 100, and is null where symmetry forbids the line. Brackets give the direction of the field that is absorbed. Only the main shares of the kinetic energy are given.", "The remaining notes are on the crystal's structure and ground state.", "The gap of a halide in r²SCAN is typically 25 to 35% too narrow, by our tests."], "caution": "Some of these results are doubtful; see the notes after them.", "structure": {"cell": {"a": 6.199, "b": 14.524, "c": 13.796}, "sites": [["Cs", "8f", 0, 0.0446, 0.3612], ["Cs", "8f", 0, 0.2442, 0.1091], ["Zn", "4a", 0, 0, 0], ["Zn", "8f", 0, 0.1208, 0.8444], ["F", "8e", 0.25, 0.3873, 0.25], ["F", "8f", 0, 0.0247, 0.145], ["F", "8f", 0, 0.2467, 0.352], ["F", "16g", 0.2143, 0.0995, 0.9626]], "relaxed_in": "r²SCAN", "starting_structure": "a measured one from the Crystallography Open Database"}, "values": {"infrared_active_lines": 41, "strongest_line_cm-1": 332, "its_intensity_km_per_mol": 316, "total_intensity_km_per_mol": 3100, "highest_polar_longitudinal_frequency_cm-1": 477, "lines": [{"frequency_cm-1": 34, "symmetry": "B1u (∥ c)", "relative_intensity": 0, "raman_active": false, "kinetic_energy": "Cs 65%, F 19%, Zn 17%"}, {"frequency_cm-1": 41, "symmetry": "Au", "relative_intensity": null, "raman_active": false, "kinetic_energy": "Cs 73%"}, {"frequency_cm-1": 42, "symmetry": "Ag", "relative_intensity": null, "raman_active": true, "kinetic_energy": "Cs 78%, F 19%"}, {"frequency_cm-1": 43, "symmetry": "B1g", "relative_intensity": null, "raman_active": true, "kinetic_energy": "Cs 61%, Zn 21%, F 18%"}, {"frequency_cm-1": 46, "symmetry": "B1u (∥ c)", "relative_intensity": 13, "raman_active": false, "kinetic_energy": "Cs 80%"}, {"frequency_cm-1": 46, "symmetry": "B2u (∥ b)", "relative_intensity": 0, "raman_active": false, "kinetic_energy": "Cs 96%"}, {"frequency_cm-1": 47, "symmetry": "B3g", "relative_intensity": null, "raman_active": true, "kinetic_energy": "Cs 95%"}, {"frequency_cm-1": 47, "symmetry": "Ag", "relative_intensity": null, "raman_active": true, "kinetic_energy": "Cs 85%"}, {"frequency_cm-1": 59, "symmetry": "B3g", "relative_intensity": null, "raman_active": true, "kinetic_energy": "Cs 96%"}, {"frequency_cm-1": 61, "symmetry": "B3u (∥ a)", "relative_intensity": 0, "raman_active": false, "kinetic_energy": "Cs 90%"}, {"frequency_cm-1": 63, "symmetry": "B2g", "relative_intensity": null, "raman_active": true, "kinetic_energy": "Cs 96%"}, {"frequency_cm-1": 66, "symmetry": "Au", "relative_intensity": null, "raman_active": false, "kinetic_energy": "Cs 88%"}, {"frequency_cm-1": 68, "symmetry": "B2u (∥ b)", "relative_intensity": 0, "raman_active": false, "kinetic_energy": "Cs 94%"}, {"frequency_cm-1": 69, "symmetry": "B1u (∥ c)", "relative_intensity": 6, "raman_active": false, "kinetic_energy": "Cs 77%"}, {"frequency_cm-1": 71, "symmetry": "Ag", "relative_intensity": null, "raman_active": true, "kinetic_energy": "Cs 92%"}, {"frequency_cm-1": 71, "symmetry": "B1g", "relative_intensity": null, "raman_active": true, "kinetic_energy": "Cs 99%"}, {"frequency_cm-1": 71, "symmetry": "B3g", "relative_intensity": null, "raman_active": true, "kinetic_energy": "Cs 96%"}, {"frequency_cm-1": 72, "symmetry": "B3g", "relative_intensity": null, "raman_active": true, "kinetic_energy": "Cs 88%"}, {"frequency_cm-1": 77, "symmetry": "B2g", "relative_intensity": null, "raman_active": true, "kinetic_energy": "Cs 99%"}, {"frequency_cm-1": 77, "symmetry": "B2u (∥ b)", "relative_intensity": 2, "raman_active": false, "kinetic_energy": "Cs 69%, F 17%"}, {"frequency_cm-1": 78, "symmetry": "B1u (∥ c)", "relative_intensity": 7, "raman_active": false, "kinetic_energy": "Cs 75%"}, {"frequency_cm-1": 81, "symmetry": "Ag", "relative_intensity": null, "raman_active": true, "kinetic_energy": "Cs 91%"}, {"frequency_cm-1": 87, "symmetry": "B1g", "relative_intensity": null, "raman_active": true, "kinetic_energy": "Cs 38%, F 37%, Zn 25%"}, {"frequency_cm-1": 88, "symmetry": "B3u (∥ a)", "relative_intensity": 16, "raman_active": false, "kinetic_energy": "F 43%, Zn 40%, Cs 18%"}, {"frequency_cm-1": 89, "symmetry": "B2u (∥ b)", "relative_intensity": 0, "raman_active": false, "kinetic_energy": "F 60%, Cs 29%"}, {"frequency_cm-1": 91, "symmetry": "Ag", "relative_intensity": null, "raman_active": true, "kinetic_energy": "F 57%, Cs 37%"}, {"frequency_cm-1": 93, "symmetry": "B2u (∥ b)", "relative_intensity": 35, "raman_active": false, "kinetic_energy": "Cs 40%, Zn 32%, F 28%"}, {"frequency_cm-1": 99, "symmetry": "B1u (∥ c)", "relative_intensity": 16, "raman_active": false, "kinetic_energy": "Cs 38%, F 32%, Zn 31%"}, {"frequency_cm-1": 102, "symmetry": "B2g", "relative_intensity": null, "raman_active": true, "kinetic_energy": "F 95%"}, {"frequency_cm-1": 103, "symmetry": "B3g", "relative_intensity": null, "raman_active": true, "kinetic_energy": "Zn 52%, F 36%"}, {"frequency_cm-1": 104, "symmetry": "B2u (∥ b)", "relative_intensity": 8, "raman_active": false, "kinetic_energy": "Zn 54%, F 39%"}, {"frequency_cm-1": 106, "symmetry": "B3u (∥ a)", "relative_intensity": 30, "raman_active": false, "kinetic_energy": "F 42%, Cs 30%, Zn 28%"}, {"frequency_cm-1": 106, "symmetry": "Au", "relative_intensity": null, "raman_active": false, "kinetic_energy": "F 68%, Zn 19%"}, {"frequency_cm-1": 108, "symmetry": "B1g", "relative_intensity": null, "raman_active": true, "kinetic_energy": "F 96%"}, {"frequency_cm-1": 111, "symmetry": "Au", "relative_intensity": null, "raman_active": false, "kinetic_energy": "F 55%, Cs 24%, Zn 21%"}, {"frequency_cm-1": 115, "symmetry": "B3g", "relative_intensity": null, "raman_active": true, "kinetic_energy": "F 79%"}, {"frequency_cm-1": 118, "symmetry": "B1u (∥ c)", "relative_intensity": 12, "raman_active": false, "kinetic_energy": "F 68%, Zn 29%"}, {"frequency_cm-1": 119, "symmetry": "Ag", "relative_intensity": null, "raman_active": true, "kinetic_energy": "F 54%, Zn 32%"}, {"frequency_cm-1": 120, "symmetry": "B1u (∥ c)", "relative_intensity": 2, "raman_active": false, "kinetic_energy": "Zn 70%, F 26%"}, {"frequency_cm-1": 123, "symmetry": "B3u (∥ a)", "relative_intensity": 0, "raman_active": false, "kinetic_energy": "F 76%, Zn 20%"}, {"frequency_cm-1": 133, "symmetry": "B2g", "relative_intensity": null, "raman_active": true, "kinetic_energy": "F 95%"}, {"frequency_cm-1": 141, "symmetry": "B1g", "relative_intensity": null, "raman_active": true, "kinetic_energy": "F 99%"}, {"frequency_cm-1": 145, "symmetry": "Au", "relative_intensity": null, "raman_active": false, "kinetic_energy": "F 99%"}, {"frequency_cm-1": 146, "symmetry": "B3g", "relative_intensity": null, "raman_active": true, "kinetic_energy": "F 60%, Zn 37%"}, {"frequency_cm-1": 146, "symmetry": "B1g", "relative_intensity": null, "raman_active": true, "kinetic_energy": "F 73%, Zn 27%"}, {"frequency_cm-1": 147, "symmetry": "B3u (∥ a)", "relative_intensity": 18, "raman_active": false, "kinetic_energy": "F 91%"}, {"frequency_cm-1": 148, "symmetry": "B2g", "relative_intensity": null, "raman_active": true, "kinetic_energy": "F 89%"}, {"frequency_cm-1": 150, "symmetry": "B3u (∥ a)", "relative_intensity": 21, "raman_active": false, "kinetic_energy": "F 79%, Zn 21%"}, {"frequency_cm-1": 154, "symmetry": "B2u (∥ b)", "relative_intensity": 4, "raman_active": false, "kinetic_energy": "Zn 64%, F 32%"}, {"frequency_cm-1": 166, "symmetry": "Ag", "relative_intensity": null, "raman_active": true, "kinetic_energy": "F 81%, Zn 18%"}, {"frequency_cm-1": 167, "symmetry": "B3g", "relative_intensity": null, "raman_active": true, "kinetic_energy": "F 76%, Zn 23%"}, {"frequency_cm-1": 173, "symmetry": "Au", "relative_intensity": null, "raman_active": false, "kinetic_energy": "Zn 52%, F 48%"}, {"frequency_cm-1": 174, "symmetry": "B1g", "relative_intensity": null, "raman_active": true, "kinetic_energy": "F 95%", "motion": "stretches Zn–F"}, {"frequency_cm-1": 180, "symmetry": "B1u (∥ c)", "relative_intensity": 49, "raman_active": false, "kinetic_energy": "F 84%, Zn 15%"}, {"frequency_cm-1": 185, "symmetry": "Ag", "relative_intensity": null, "raman_active": true, "kinetic_energy": "F 59%, Zn 40%", "motion": "stretches Zn–F"}, {"frequency_cm-1": 191, "symmetry": "B2g", "relative_intensity": null, "raman_active": true, "kinetic_energy": "F 66%, Zn 33%"}, {"frequency_cm-1": 195, "symmetry": "Au", "relative_intensity": null, "raman_active": false, "kinetic_energy": "F 75%, Zn 24%"}, {"frequency_cm-1": 200, "symmetry": "B2u (∥ b)", "relative_intensity": 5, "raman_active": false, "kinetic_energy": "F 80%, Zn 20%"}, {"frequency_cm-1": 206, "symmetry": "B3g", "relative_intensity": null, "raman_active": true, "kinetic_energy": "F 85%"}, {"frequency_cm-1": 209, "symmetry": "B2g", "relative_intensity": null, "raman_active": true, "kinetic_energy": "F 77%, Zn 22%", "motion": "stretches Zn–F"}, {"frequency_cm-1": 211, "symmetry": "B1u (∥ c)", "relative_intensity": 60, "raman_active": false, "kinetic_energy": "F 82%, Zn 18%", "motion": "stretches Zn–F"}, {"frequency_cm-1": 211, "symmetry": "B3u (∥ a)", "relative_intensity": 21, "raman_active": false, "kinetic_energy": "F 96%", "motion": "stretches Zn–F"}, {"frequency_cm-1": 215, "symmetry": "Ag", "relative_intensity": null, "raman_active": true, "kinetic_energy": "F 56%, Zn 43%"}, {"frequency_cm-1": 224, "symmetry": "B1g", "relative_intensity": null, "raman_active": true, "kinetic_energy": "F 89%"}, {"frequency_cm-1": 225, "symmetry": "B1u (∥ c)", "relative_intensity": 11, "raman_active": false, "kinetic_energy": "Zn 58%, F 41%"}, {"frequency_cm-1": 230, "symmetry": "Au", "relative_intensity": null, "raman_active": false, "kinetic_energy": "F 99%", "motion": "stretches Zn–F"}, {"frequency_cm-1": 231, "symmetry": "B3u (∥ a)", "relative_intensity": 88, "raman_active": false, "kinetic_energy": "F 76%, Zn 24%"}, {"frequency_cm-1": 231, "symmetry": "B2u (∥ b)", "relative_intensity": 0, "raman_active": false, "kinetic_energy": "F 75%, Zn 24%"}, {"frequency_cm-1": 239, "symmetry": "B2u (∥ b)", "relative_intensity": 46, "raman_active": false, "kinetic_energy": "F 59%, Zn 41%"}, {"frequency_cm-1": 241, "symmetry": "B2g", "relative_intensity": null, "raman_active": true, "kinetic_energy": "F 82%, Zn 18%"}, {"frequency_cm-1": 246, "symmetry": "Au", "relative_intensity": null, "raman_active": false, "kinetic_energy": "F 61%, Zn 39%"}, {"frequency_cm-1": 250, "symmetry": "B1u (∥ c)", "relative_intensity": 7, "raman_active": false, "kinetic_energy": "F 75%, Zn 24%"}, {"frequency_cm-1": 255, "symmetry": "B3g", "relative_intensity": null, "raman_active": true, "kinetic_energy": "F 92%"}, {"frequency_cm-1": 262, "symmetry": "Ag", "relative_intensity": null, "raman_active": true, "kinetic_energy": "F 94%"}, {"frequency_cm-1": 267, "symmetry": "B2u (∥ b)", "relative_intensity": 39, "raman_active": false, "kinetic_energy": "F 64%, Zn 36%"}, {"frequency_cm-1": 279, "symmetry": "B1g", "relative_intensity": null, "raman_active": true, "kinetic_energy": "F 98%", "motion": "stretches Zn–F"}, {"frequency_cm-1": 284, "symmetry": "B2g", "relative_intensity": null, "raman_active": true, "kinetic_energy": "F 92%", "motion": "stretches Zn–F"}, {"frequency_cm-1": 284, "symmetry": "B1u (∥ c)", "relative_intensity": 95, "raman_active": false, "kinetic_energy": "F 76%, Zn 24%", "motion": "stretches Zn–F"}, {"frequency_cm-1": 289, "symmetry": "B3g", "relative_intensity": null, "raman_active": true, "kinetic_energy": "F 98%", "motion": "stretches Zn–F"}, {"frequency_cm-1": 293, "symmetry": "Ag", "relative_intensity": null, "raman_active": true, "kinetic_energy": "F 94%", "motion": "stretches Zn–F"}, {"frequency_cm-1": 329, "symmetry": "B3g", "relative_intensity": null, "raman_active": true, "kinetic_energy": "F 83%, Zn 16%", "motion": "stretches Zn–F"}, {"frequency_cm-1": 332, "symmetry": "B2u (∥ b)", "relative_intensity": 100, "raman_active": false, "kinetic_energy": "F 80%, Zn 19%", "motion": "stretches Zn–F"}, {"frequency_cm-1": 333, "symmetry": "Ag", "relative_intensity": null, "raman_active": true, "kinetic_energy": "F 82%, Zn 18%", "motion": "stretches Zn–F"}, {"frequency_cm-1": 337, "symmetry": "B3u (∥ a)", "relative_intensity": 73, "raman_active": false, "kinetic_energy": "F 80%, Zn 20%", "motion": "stretches Zn–F"}, {"frequency_cm-1": 338, "symmetry": "Au", "relative_intensity": null, "raman_active": false, "kinetic_energy": "F 78%, Zn 22%", "motion": "stretches Zn–F"}, {"frequency_cm-1": 343, "symmetry": "B1u (∥ c)", "relative_intensity": 27, "raman_active": false, "kinetic_energy": "F 83%, Zn 17%", "motion": "stretches Zn–F"}, {"frequency_cm-1": 362, "symmetry": "B2u (∥ b)", "relative_intensity": 3, "raman_active": false, "kinetic_energy": "F 77%, Zn 23%", "motion": "stretches Zn–F"}, {"frequency_cm-1": 368, "symmetry": "B3u (∥ a)", "relative_intensity": 59, "raman_active": false, "kinetic_energy": "F 92%", "motion": "stretches Zn–F"}, {"frequency_cm-1": 368, "symmetry": "B1g", "relative_intensity": null, "raman_active": true, "kinetic_energy": "F 92%", "motion": "stretches Zn–F"}, {"frequency_cm-1": 395, "symmetry": "B1u (∥ c)", "relative_intensity": 3, "raman_active": false, "kinetic_energy": "F 79%, Zn 21%", "motion": "stretches Zn–F"}, {"frequency_cm-1": 402, "symmetry": "B3g", "relative_intensity": null, "raman_active": true, "kinetic_energy": "F 79%, Zn 20%", "motion": "stretches Zn–F"}, {"frequency_cm-1": 407, "symmetry": "B1u (∥ c)", "relative_intensity": 17, "raman_active": false, "kinetic_energy": "F 80%, Zn 20%", "motion": "stretches Zn–F"}, {"frequency_cm-1": 407, "symmetry": "B2u (∥ b)", "relative_intensity": 20, "raman_active": false, "kinetic_energy": "F 79%, Zn 21%", "motion": "stretches Zn–F"}, {"frequency_cm-1": 420, "symmetry": "Ag", "relative_intensity": null, "raman_active": true, "kinetic_energy": "F 96%", "motion": "stretches Zn–F"}, {"frequency_cm-1": 424, "symmetry": "B3g", "relative_intensity": null, "raman_active": true, "kinetic_energy": "F 100%", "motion": "stretches Zn–F"}, {"frequency_cm-1": 435, "symmetry": "B2u (∥ b)", "relative_intensity": 61, "raman_active": false, "kinetic_energy": "F 81%, Zn 19%", "motion": "stretches Zn–F"}, {"frequency_cm-1": 437, "symmetry": "Ag", "relative_intensity": null, "raman_active": true, "kinetic_energy": "F 89%", "motion": "stretches Zn–F"}, {"frequency_cm-1": 475, "symmetry": "B1u (∥ c)", "relative_intensity": 5, "raman_active": false, "kinetic_energy": "F 94%", "motion": "stretches Zn–F"}, {"frequency_cm-1": 477, "symmetry": "B3g", "relative_intensity": null, "raman_active": true, "kinetic_energy": "F 95%", "motion": "stretches Zn–F"}]}, "ground_state": {"method": "r²SCAN", "program": "dft", "energy_above_hull_meV_per_atom": 0, "magnetic_order": "none"}, "notes_on_the_results": {"notes": ["The second strongest line, at 284 cm⁻¹, is 95% as strong as the strongest, so a small error could make them change places.", "The Born charges, as means over directions and each element's atoms, are 1.35 for Cs, 2.19 for Zn and −1.20 for F. A line's dipole needn't follow from the mean Born charges, since their principal values run from −1.76 to −0.92 for F."]}, "run_times": {"this_property": ["r²SCAN DFPT Γ-point phonons, permittivity and Born charges with their ground state (34 atoms, 16 k-points, further k-points of its own for the field's response): 3.1 min on 16 vCPUs (Intel Xeon)."]}}